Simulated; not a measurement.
{"material": "amorphous SiO₂/largely crystalline HfO₂ with an oxide layer of Tm", "family": "dipole layers between amorphous silica and largely crystalline hafnia", "design": {"dopant": "Tm", "codopant": null, "share": 50}, "added_cations_1e14_per_cm2": {"Tm": 7.26}, "method": "Learned potentials made this structure. NEP89 quenched the two films, and PET-MAD relaxed them, and then, with every mass set to 25 u, melted the middle of the stack at 5000 K, held it at 3200 K for 4.5 ps, cooled it to 1400 K in 9 ps and then to 100 K, and relaxed it. r²SCAN in our DFT code at 500 eV (PAW, Γ point, dipole correction) then relaxed it for up to 12 steps, towards 0.12 eV/Å. Atoms tagged 0 stayed where the potentials put them, and those tagged 2 moved as one body. The undoped stacks' and crystalline oxides' values were calculated beforehand in our DFT code, with the same PAW files. A threshold shift is the vacuum step of a blank, which is the same stack with a layer of HfO₂, less this stack's. The learned potential is poor for open 4f shells, so it melted Lu in place of Tm, and only the DFT relaxation tells the two apart. There Tm is trivalent, with its 4f electrons held in the core, so their levels are left out of the gap.", "check_against_measurements": "This method missed its check: for six elements, differences between mean shifts were 0.32 V off, where 0.25 was allowed and predicting no change gives 0.44. That supports a large change's direction, and not its size. The other quantities are unchecked. No measured shift was compared for Tm.", "limits": "There is no silicon channel, gate metal or fixed charge, and the layer was put at the interface by hand. The potentials have no explicit long-range electrostatics. PET-MAD's energies favour large dipoles more than r²SCAN's do, so it probably exaggerates differences between layers. The slab's free faces can set its gap. The melt's height is fixed by an assumed volume for each oxide, which the added thickness mostly repeats.", "note": "This is one small glass. Its step scatters from glass to glass by 0.6 to 1.2 V, depending on the layer, so only the mean of many is a prediction. A state's shares are as our DFT code divides it among the atoms, and another division would give other shares.", "caution": "Some of these results are doubtful; see the notes after them.", "zero_of_the_shifts": "The blank only adds HfO₂ to HfO₂, which should shift nothing, yet its vacuum step lies 0.26 ± 0.05 V from that of the stack with no layer, for an unknown cause. So the zero of these shifts is unsure by about that much, and those from the blank were mostly more negative than the measured ones.", "threshold_shift_of_all_cells_V": {"mean": -0.266, "standard_error": 0.083, "cells": 126, "mean_from_the_stack_with_no_layer": -0.01}, "r2SCAN": {"vacuum_step_hafnia_less_silica_eV": 0.151, "slab_gap_eV": 3.889, "highest_filled_state_shares": {"Si": 0.0, "O": 0.95, "Hf": 0.04, "Tm": 0.0}, "lowest_empty_state_shares": {"Si": 0.29, "O": 0.69, "Hf": 0.01, "Tm": 0.01}, "threshold_shift_V": -1.984, "largest_force_left_eV_per_angstrom": 0.219, "dopants": {"Tm": {"effective_coordination_number": 5.11, "oxygen_bond_angstrom": 2.19, "share_of_its_oxygens_on_Si": 0.46, "share_of_its_oxygens_on_Hf": 0.69}}, "Si_O_Si_bridges": 40, "oxygens_on_one_Si": 16, "O_O_bonds": 0}, "structure_from_the_learned_potentials": {"cell_angstrom": [10.5, 10.5, 29.0], "elements": "Si O O O O Si O Si O O O O O O O O Si O O O O Si Si O Si Si Si Si O O O O O O O O O Si O O O Si Si O O O Si O Si Si Si Si O O Si O O O O O O O Si Si O O Si Si O Si O O Hf O O O Hf O O Hf O Hf Hf Hf O O O Hf Hf Hf O O O O O O O O O O O Hf O Hf Hf O O O Hf Hf O Hf O Hf O O O O O Hf Hf O O O O O Hf O O O O Hf Hf O Hf O O O O O O O Hf Hf O Tm Tm O O O Tm O O O O Tm Tm Tm O O Tm Tm O O", "tags": "11111001100110100000000001110111011111111100100110011011011010110000000121211111112121121212121212212222112111111121222221222111221221112222122211111111111111111111", "positions_angstrom": [[0.891, 0.285, 11.566], [10.229, 6.983, 11.109], [8.307, 0.257, 13.941], [2.309, 0.368, 12.408], [6.032, 3.405, 10.699], [8.188, 0.898, 6.728], [1.486, 5.811, 5.08], [3.906, 0.448, 11.897], [0.061, 9.516, 12.119], [5.612, 6.841, 7.076], [10.018, 4.666, 8.339], [7.423, 5.265, 11.917], [5.602, 6.889, 13.24], [2.063, 1.444, 7.7], [8.94, 9.119, 10.138], [3.98, 1.221, 5.751], [5.26, 0.381, 6.322], [0.76, 6.857, 7.395], [5.217, 0.581, 7.922], [10.128, 4.132, 5.832], [8.543, 2.496, 7.055], [6.962, 6.324, 7.875], [1.515, 7.2, 5.989], [6.756, 0.891, 5.916], [4.861, 9.972, 9.03], [0.935, 5.882, 11.102], [10.118, 2.877, 10.475], [7.808, 1.8, 14.05], [9.312, 0.175, 5.754], [4.239, 2.03, 12.031], [8.28, 8.221, 12.51], [2.036, 6.166, 12.183], [3.102, 7.544, 6.202], [6.733, 2.057, 12.846], [4.721, 10.091, 13.0], [7.169, 5.257, 14.661], [6.288, 9.43, 9.664], [0.286, 2.092, 16.566], [1.339, 10.473, 10.027], [0.04, 1.984, 9.151], [6.858, 5.452, 9.29], [5.552, 2.95, 12.185], [1.259, 4.335, 5.793], [4.125, 8.691, 8.337], [1.587, 5.796, 9.625], [7.865, 5.227, 7.009], [2.407, 1.551, 6.069], [0.569, 3.409, 15.638], [6.461, 5.482, 13.261], [0.943, 5.465, 8.216], [9.067, 4.085, 7.088], [7.771, 9.157, 9.035], [4.064, 10.5, 10.34], [0.387, 9.993, 7.619], [9.489, 8.394, 11.5], [9.413, 2.268, 17.436], [1.448, 0.438, 5.373], [8.584, 3.421, 10.323], [5.258, 4.323, 13.029], [7.754, 7.709, 8.307], [0.342, 4.235, 11.228], [8.077, 10.421, 8.074], [7.275, 4.438, 10.512], [0.003, 6.37, 15.592], [0.643, 8.482, 5.436], [5.111, 9.277, 5.997], [0.287, 9.986, 5.995], [4.492, 8.036, 6.88], [2.027, 2.975, 5.336], [0.948, 0.635, 8.62], [1.867, 4.512, 7.296], [10.337, 5.852, 14.096], [8.4, 9.633, 22.382], [3.561, 4.533, 17.931], [4.52, 9.626, 23.868], [4.129, 5.488, 15.667], [8.766, 1.037, 19.001], [4.226, 1.12, 18.243], [2.384, 9.972, 16.836], [6.647, 9.376, 17.099], [5.669, 2.657, 19.973], [3.822, 7.923, 19.615], [0.566, 0.872, 23.479], [9.331, 9.7, 15.441], [7.285, 0.884, 22.099], [5.698, 5.971, 19.426], [6.752, 7.392, 17.584], [5.817, 0.879, 23.492], [5.225, 5.737, 17.326], [3.158, 6.118, 22.388], [3.413, 9.846, 20.232], [1.711, 9.62, 23.906], [8.148, 5.973, 20.351], [4.52, 6.121, 23.87], [3.104, 6.181, 20.323], [1.712, 6.117, 23.907], [3.082, 8.208, 14.896], [6.965, 6.133, 23.92], [1.715, 2.618, 23.906], [8.594, 10.031, 17.227], [4.57, 4.377, 21.904], [0.568, 7.87, 23.483], [4.566, 0.874, 21.907], [0.567, 4.37, 23.482], [5.238, 0.724, 19.852], [3.763, 2.2, 15.631], [4.523, 2.629, 23.861], [4.013, 7.465, 17.647], [2.648, 3.951, 16.034], [7.357, 7.672, 19.551], [7.862, 4.421, 18.284], [5.395, 1.914, 16.75], [0.835, 4.559, 19.126], [6.813, 4.229, 19.929], [9.813, 0.884, 21.895], [2.853, 2.433, 20.25], [9.817, 7.878, 21.899], [4.57, 7.869, 21.91], [9.77, 9.633, 23.853], [5.816, 4.38, 23.494], [8.403, 6.133, 22.388], [1.656, 2.276, 17.432], [7.288, 7.881, 22.102], [6.966, 2.631, 23.914], [6.962, 9.631, 23.912], [8.33, 9.576, 20.188], [2.601, 4.312, 19.66], [5.726, 9.058, 19.304], [2.039, 0.87, 22.091], [9.771, 6.128, 23.861], [8.328, 2.577, 20.22], [8.401, 2.634, 22.384], [3.156, 9.62, 22.389], [9.257, 7.599, 18.785], [2.242, 7.989, 16.749], [0.062, 8.054, 15.74], [9.814, 4.381, 21.898], [2.043, 7.868, 22.098], [7.288, 4.386, 22.104], [2.039, 4.369, 22.093], [0.117, 0.249, 19.156], [9.773, 2.629, 23.855], [5.819, 7.877, 23.497], [3.156, 2.621, 22.384], [1.849, 8.182, 18.866], [2.181, 0.727, 18.796], [9.607, 5.499, 18.671], [9.413, 5.668, 16.548], [8.944, 2.944, 14.107], [0.142, 0.736, 15.661], [0.015, 8.761, 19.901], [5.916, 3.842, 16.964], [2.397, 4.304, 14.104], [5.286, 10.342, 15.992], [7.457, 8.744, 15.34], [6.577, 8.865, 13.444], [8.03, 3.985, 16.104], [0.354, 3.944, 13.565], [6.749, 0.789, 18.294], [1.492, 6.051, 16.258], [3.39, 10.376, 15.018], [3.437, 6.25, 13.784], [7.032, 2.001, 15.482], [0.072, 1.745, 11.662]]}, "structure_after_r2SCAN": {"cell_angstrom": [10.5, 10.5, 29.0], "elements": "Si O O O O Si O Si O O O O O O O O Si O O O O Si Si O Si Si Si Si O O O O O O O O O Si O O O Si Si O O O Si O Si Si Si Si O O Si O O O O O O O Si Si O O Si Si O Si O O Hf O O O Hf O O Hf O Hf Hf Hf O O O Hf Hf Hf O O O O O O O O O O O Hf O Hf Hf O O O Hf Hf O Hf O Hf O O O O O Hf Hf O O O O O Hf O O O O Hf Hf O Hf O O O O O O O Hf Hf O Tm Tm O O O Tm O O O O Tm Tm Tm O O Tm Tm O O", "tags": "11111001100110100000000001110111011111111100100110011011011010110000000121211111112121121212121212212222112111111121222221222111221221112222122211111111111111111111", "positions_angstrom": [[0.786, 0.194, 11.539], [10.145, 6.9, 10.984], [7.986, -0.097, 13.7], [2.189, 0.308, 12.366], [5.917, 3.343, 10.551], [8.188, 0.898, 6.728], [1.486, 5.811, 5.08], [3.767, 0.384, 11.814], [-0.002, 9.406, 12.105], [5.612, 6.841, 7.076], [10.018, 4.666, 8.339], [7.374, 5.046, 11.932], [5.548, 6.656, 13.168], [2.063, 1.444, 7.7], [8.875, 9.1, 10.173], [3.98, 1.221, 5.751], [5.26, 0.381, 6.322], [0.76, 6.857, 7.395], [5.217, 0.581, 7.922], [10.128, 4.132, 5.832], [8.543, 2.496, 7.055], [6.962, 6.324, 7.875], [1.515, 7.2, 5.989], [6.756, 0.891, 5.916], [4.861, 9.972, 9.03], [0.816, 5.77, 11.063], [10.007, 2.805, 10.363], [7.594, 1.467, 13.824], [9.312, 0.175, 5.754], [4.067, 1.969, 11.856], [8.306, 8.035, 12.559], [1.876, 6.017, 12.176], [3.102, 7.544, 6.202], [6.554, 1.843, 12.618], [4.572, 9.961, 12.844], [6.928, 4.924, 14.729], [6.275, 9.435, 9.672], [0.226, 1.472, 16.163], [1.261, 10.421, 10.009], [-0.01, 1.942, 9.064], [6.843, 5.452, 9.289], [5.416, 2.817, 12.012], [1.259, 4.335, 5.793], [4.125, 8.691, 8.337], [1.585, 5.755, 9.627], [7.865, 5.227, 7.009], [2.407, 1.551, 6.069], [0.424, 2.911, 15.388], [6.379, 5.255, 13.26], [0.943, 5.465, 8.216], [9.067, 4.085, 7.088], [7.753, 9.158, 9.035], [3.952, 10.46, 10.256], [0.387, 9.993, 7.619], [9.43, 8.281, 11.478], [9.398, 1.55, 17.088], [1.448, 0.438, 5.373], [8.474, 3.32, 10.195], [5.147, 4.161, 12.892], [7.754, 7.709, 8.307], [0.244, 4.13, 11.068], [8.077, 10.421, 8.074], [7.189, 4.352, 10.465], [-0.052, 5.902, 15.245], [0.643, 8.482, 5.436], [5.111, 9.277, 5.997], [0.287, 9.986, 5.995], [4.492, 8.036, 6.88], [2.027, 2.975, 5.336], [0.948, 0.635, 8.62], [1.867, 4.512, 7.296], [10.116, 5.324, 13.798], [8.198, 8.935, 21.988], [3.622, 3.819, 17.531], [4.317, 8.928, 23.475], [4.097, 4.864, 15.37], [8.726, 0.358, 18.65], [4.158, 0.381, 17.872], [2.239, 9.405, 16.593], [6.599, 8.866, 16.804], [5.526, 2.045, 19.457], [3.75, 7.262, 19.259], [0.363, 0.173, 23.085], [9.221, 9.165, 15.006], [7.083, 0.186, 21.705], [5.696, 5.386, 19.011], [6.725, 6.848, 17.21], [5.615, 0.181, 23.099], [5.296, 5.259, 16.892], [2.955, 5.419, 21.994], [3.228, 9.15, 19.85], [1.508, 8.921, 23.513], [8.073, 5.301, 19.964], [4.317, 5.422, 23.476], [3.024, 5.518, 19.94], [1.51, 5.418, 23.513], [3.128, 7.798, 14.657], [6.762, 5.434, 23.527], [1.512, 1.92, 23.512], [8.569, 9.481, 16.838], [4.367, 3.678, 21.511], [0.365, 7.171, 23.09], [4.363, 0.176, 21.513], [0.364, 3.671, 23.089], [5.134, 0.087, 19.524], [3.848, 1.762, 15.402], [4.32, 1.93, 23.468], [3.963, 6.864, 17.286], [2.577, 3.379, 15.734], [7.307, 7.025, 19.178], [8.261, 3.701, 18.011], [5.386, 1.504, 16.651], [1.023, 3.8, 18.63], [6.824, 3.552, 19.334], [9.61, 0.185, 21.502], [2.817, 1.714, 19.872], [9.615, 7.18, 21.506], [4.368, 7.17, 21.516], [9.568, 8.934, 23.46], [5.614, 3.681, 23.101], [8.2, 5.434, 21.994], [1.657, 1.563, 16.929], [7.085, 7.182, 21.708], [6.763, 1.932, 23.521], [6.76, 8.932, 23.518], [8.219, 8.939, 19.812], [2.768, 3.626, 19.275], [5.637, 8.442, 18.982], [1.836, 0.171, 21.697], [9.569, 5.429, 23.467], [8.151, 1.862, 19.853], [8.198, 1.935, 21.99], [2.953, 8.922, 21.996], [9.225, 6.999, 18.493], [2.175, 7.454, 16.435], [0.004, 7.571, 15.352], [9.612, 3.683, 21.505], [1.841, 7.17, 21.704], [7.085, 3.688, 21.71], [1.837, 3.67, 21.699], [0.065, -0.418, 18.844], [9.571, 1.931, 23.462], [5.616, 7.178, 23.103], [2.953, 1.922, 21.991], [1.731, 7.42, 18.497], [2.086, 0.144, 18.473], [9.802, 4.921, 18.499], [9.505, 5.22, 16.354], [8.794, 2.538, 13.857], [0.07, 0.206, 15.133], [-0.015, 8.133, 19.623], [6.11, 3.379, 17.085], [2.323, 3.752, 13.789], [5.32, 9.872, 15.645], [7.385, 8.218, 15.06], [6.41, 8.699, 13.308], [8.164, 3.529, 15.887], [0.276, 3.426, 13.318], [6.695, 0.187, 17.972], [1.512, 5.574, 15.726], [3.334, 9.991, 14.879], [3.375, 5.81, 13.625], [6.876, 1.7, 15.269], [-0.044, 1.661, 11.57]]}, "notes_on_the_results": {"known_limit": "Where our DFT code holds a lanthanide's 4f shell in the core, it uses pslibrary's PAW files with an added f projector. That projector was set by agreement with VASP, so a repeat in VASP isn't wholly independent. "}, "run_times": ["melt and quench of 2 cells with the learned potential PET-MAD, 64 runs (164 atoms): 2,026 to 4,630 s each on 4 vCPUs (AMD EPYC, Intel Xeon).", "r²SCAN relaxation in our DFT code, 127 runs (164 atoms): 117 to 1,345 s each on 16 vCPUs (AMD EPYC, Intel Xeon).", "HSE06 single point in our DFT code, 4 runs (164 atoms): 503 to 930 s each on 16 vCPUs (AMD EPYC, Intel Xeon)."]}